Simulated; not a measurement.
{"formula": "Mn3Si", "space_group": "Fm-3m", "property": "relaxed structure and ground state", "method": {"name": "rev-vdW-DF2", "program": "VASP 6.6.1", "in_general": "The crystal is relaxed with density functional theory in VASP, a plane-wave PAW code, using rev-vdW-DF2, a nonlocal van der Waals functional, with spin. DFT starts from a learned potential's guess (PET-MAD or PET-OMat) where that lies near the starting structure, and from the starting structure too where the guess goes far. A few collinear magnetic orders are tried wherever a moment survives, and the relaxation keeps the starting symmetry unless such an order lowers it. All this is at 0 K, for perfectly ordered crystals, without zero-point energy, spin–orbit coupling or a Hubbard U. VASP gives the energies, forces and stresses, and our own optimiser moves the atoms and the cell, with the stress corrected for the finite cutoff.", "caveats": ["This functional's exchange is a GGA's, which makes a magnetic insulator's gap far too narrow, or closes it. In our test rev-vdW-DF2 gave NiCl₂ 1.0 eV, where HSE06 gave 4.2."]}, "notes": ["This functional's exchange is a GGA's, which makes a magnetic insulator's gap far too narrow, or closes it. In our test rev-vdW-DF2 gave NiCl₂ 1.0 eV, where HSE06 gave 4.2."], "structure": {"cell": {"a": 5.589}, "sites": [["Mn", "4a", 0, 0, 0], ["Mn", "8c", 0.25, 0.25, 0.25], ["Si", "4b", 0.5, 0.5, 0.5]], "relaxed_in": "rev-vdW-DF2", "starting_structure": "a measured one from the Crystallography Open Database", "before_relaxation": {"space_group": "Fm-3m", "cell": {"a": 5.722}, "sites": [["Mn", "4a", 0, 0, 0], ["Mn", "8c", 0.25, 0.25, 0.25], ["Si", "4b", 0.5, 0.5, 0.5]]}}, "values": {"volume_Å3_per_atom": 10.91, "density_g_per_cm3": 7.34, "formation_energy_eV_per_atom": -0.334, "band_gap_eV": 0.0, "magnetic_order": "antiferromagnetic", "net_spin_moment_μB_per_formula_unit": 0.0, "largest_atomic_spin_moment_μB": 2.04}, "measured": ["Measured at an unlisted temperature: a = 5.722 Å (Acta Chemica Scandinavica, 1960; COD 9015794). The relaxed volume is 6.8% smaller."], "notes_on_the_results": {"notes": ["Relaxed Mn₃Si: space group Fm-3m, 4 atoms in the primitive cell, 10.91 Å³ per atom, 7.34 g/cm³", "Neighbours: Mn1 has 8 Mn at 2.42 Å and 6 Si at 2.79 Å. Mn2 has 10 Mn (4 at 2.42 and 6 at 2.79 Å) and 4 Si at 2.42 Å. Si has 14 Mn (8 at 2.42 and 6 at 2.79 Å). The shortest Si–Si distance is 3.95 Å.", "Formation energy: −0.334 eV per atom, from antiferromagnetic γ-Mn (space group I4/mmm, not its usual form) and Si (space group Fd-3m).", "Magnetism: antiferromagnetic, with no net moment. Spins are opposed in half of the Mn1–Mn1 pairs at 3.95 Å and in all at 5.59 Å. The spins form alternating (111) layers, 3.2 Å apart. The moments within atomic spheres, whose radii are about 0.4 of each atom's shortest bond and so grow with it, are Mn1 ±2.04, Mn2 ±0.28 μB.", "This is the lowest state found from 13 collinear starts. On the structure relaxed from parallel spins, rougher runs with fewer k-points give the states these energies in meV per magnetic atom, by the share of Mn1–Mn1 pairs that are opposed: this order (half at 3.97 Å), −10.4; parallel on Mn1 with Mn2 opposed, 0; 2/3 at 3.97 Å, +16.4; no moments, +377. With each relaxed and with the full k-points, this state lies 12.5 meV per magnetic atom below the state whose large Mn spins are parallel. The atoms that count as magnetic here are 1/3 of the Mn.", "Band gap (rev-vdW-DF2): none, so it is a metal. The density of states at the Fermi level, averaged over about 0.1 eV, is 1.09 per eV per atom."]}, "run_times": {"this_calculation": ["VASP, rev-vdW-DF2 single point, 16 runs: from 21 s (4 atoms, 8×8×8 k-mesh, light settings) to 4.6 min (8 atoms, 1,372 k-points, spin-polarised) on 16 vCPUs, summing to 34 min.", "The learned potential PET-OMat, finite-difference Hessian to precondition DFT's relaxation, 3 runs: from 8 s to 13 s (both of those: 4 atoms) on 4 vCPUs (AMD EPYC), summing to 30 s.", "VASP, rev-vdW-DF2 relaxation, 3 runs (spin-polarised, 3 steps): from 75 s (4 atoms, 432 k-points) to 4.8 min (8 atoms, 256 k-points) on 16 vCPUs, summing to 9.4 min.", "VASP, rev-vdW-DF2 single point with band energies (8 atoms, 1,372 k-points, bands at 150 k-points, spin-polarised): 6.0 min on 16 vCPUs (Intel Xeon).", "Together these used 13 vCPU-hours."]}}